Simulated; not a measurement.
{"formula": "Al5As3Se3", "space_group": "Pmm2", "property": "band gap under pressure", "method": {"name": "r²SCAN, from cells of slightly less and more volume with the shape and atoms relaxed, at 0 K", "program": "dft", "known_error": "In our tests of r²SCAN on nine mostly stiff crystals without moments, the gap's dE/d ln V was on average 1.0 eV from the measured one and its dE/dP 7 meV per GPa, though a soft crystal's error per GPa can be many times that."}, "notes": ["The remaining notes are on the crystal's structure and ground state.", "The gap in r²SCAN is typically 20 to 30% too narrow, by our tests."], "caution": "Some of these results are doubtful; see the notes after them.", "values": {"gap_slope_with_pressure_meV_per_GPa": null, "gap_slope_with_log_volume_eV": null, "least_direct_gap_slope_with_log_volume_eV": 2.33, "hydrostatic_bulk_modulus_GPa": 52.3}, "structure": {"cell": {"a": 3.951, "b": 11.841, "c": 5.663}, "sites": [["Al", "1a", 0, 0, 0], ["Al", "2g", 0, 0.3418, 0.01], ["Al", "2h", 0.5, 0.1692, 0.5038], ["As", "1c", 0.5, 0, 0.255], ["As", "2g", 0, 0.1722, 0.7573], ["Se", "1b", 0, 0.5, 0.768], ["Se", "2h", 0.5, 0.3404, 0.2706]], "relaxed_in": "r²SCAN", "starting_structure": "a calculated one, made by putting other elements into a structure from the Materials Project or the Crystallography Open Database and relaxing it with the learned potential PET-OMat"}, "ground_state": {"method": "r²SCAN", "program": "dft", "energy_above_hull_meV_per_atom": 6, "band_gap_eV": 1.67, "magnetic_order": "none"}, "notes_on_the_results": {"notes": ["With 2% less and more volume (steps of 0.02 in ln V), and the shape and atoms relaxed, the pressure changes by +1.09 and −1.00 GPa, which is a bulk modulus of 52.3 GPa. Each 1% of volume changes a by 0.29%, b by 0.32% and c by 0.39%.", "The r²SCAN gap changes by −48 meV when squeezed and by +36 meV when stretched. Those make no single slope, as the bottom of the conduction bands moves to another k-point when stretched. The squeezed side alone gives a dE/d ln V of 2.39 eV and the stretched side 1.82, and neither counts as a result.", "The least direct gap changes by −48 meV when squeezed and by +45 meV when stretched, so its dE/d ln V is 2.33 eV and its dE/dP is −44.5 meV per GPa."]}, "run_times": {"this_property": ["r²SCAN relaxation in a fixed cell, 8 runs (11 atoms, 140 k-points): from 15 s (2 steps) to 30 s (5 steps) on 16 vCPUs (AMD EPYC), summing to 2.9 min.", "r²SCAN single point with band energies, 3 runs (11 atoms, 32 k-points, bands at 36 k-points): 16 to 22 s each on 4 vCPUs (AMD EPYC), summing to 59 s.", "Together these used 51 vCPU-minutes."]}}